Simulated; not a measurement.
{"formula": "Cr2PaNpO8", "space_group": "C2", "property": "relaxed structure and formation energy", "method": {"name": "r²SCAN+U (U = 1 eV on Cr)", "program": "dft", "known_error": "On oxides and halides with a U in our tests, it missed measured formation enthalpies by 0.03 eV per atom and volumes by 1% on average."}, "notes": ["A learned potential took the relaxation's first steps, and DFT finished it. No distortion of lower symmetry was looked for, except any that an order of spins or orbitals brings, so the crystal may be unstable against one.", "The values with spin–orbit coupling rest on a further run, with no atom moved and the spins started along c. All the others leave it out. With Pa to Cm we haven't tested the coupling's effect on the formation energy against measurement, and it can differ much between functionals and between programs.", "The hull is built from a list of measured and predicted phases of these elements, in the same method. Most of those were relaxed by a learned potential and then loosely by DFT, which in a few left the potential's cell as it was.", "The energies of the metals with a U, and of O₂, F₂ and Cl₂, each have a shift that is fitted to measured formation enthalpies.", "A label such as Cr1 counts that element's sites, in the structure's order.", "Our list of phases has no other structure of this formula, so none was compared.", "Few compounds of Pa have been made, so a missing competing phase is likelier than usual.", "A partly filled 5f shell has several states in r²SCAN, and a calculation can end in one that is up to 0.1 eV per atom above the lowest, with another gap and another ranking of the magnetic orders. An order of the 5f electrons can distort a crystal far more here than it really does: in our tests it strained a cubic one by 3.5%.", "The moments on neptunium are the spins alone, without the orbital moment, which opposes the spin and is usually as large or larger. The real moments on neptunium, and their order, may be quite different, or they may vanish.", "Protactinium and neptunium have no stable isotopes, so this crystal is radioactive.", "With spin–orbit coupling a gap in r²SCAN+U is usually too narrow, so it needn't be nearer the real one than the gap without.", "r²SCAN+U can choose the wrong magnetic order, or give one to a crystal that really has none."], "caution": "Some of these results are doubtful; see the notes after them.", "values": {"formation_energy_eV_per_atom": -3.084, "energy_above_hull_meV_per_atom": 60, "band_gap_eV": 1.21, "gap_is_direct": false, "least_direct_gap_eV": 1.25, "density_g_per_cm3": 8.21, "volume_Å3_per_atom": 11.79, "magnetic_order": "ferrimagnetic", "kind_of_order_is_decided_in_this_method": false, "net_moment_μB_per_formula_unit": 2.0, "formation_energy_with_spin_orbit_eV_per_atom": -3.103, "band_gap_with_spin_orbit_eV": 1.08, "dimensions_of_bonding": 3, "is_polar": true, "nearest_neighbours_Å": {"Cr–O": 1.97, "Np–O": 2.0, "Pa–O": 2.15}, "neighbours": {"Cr1 and Cr2": "6 O at 1.97 to 2.05 Å [CrO₆ octahedron, angles 81 to 107°]", "Pa": "8 O at 2.15 to 2.57 Å", "Np": "8 O (2 at 2.00, 4 at 2.26 to 2.39 and 2 at 2.72 Å, the nearest two 153° apart)", "O1": "1 Cr at 1.98 Å, 1 Pa at 2.15 Å and 1 Np at 2.26 Å", "O2": "1 Cr at 1.97 Å, 1 Np at 2.00 Å and 1 Pa at 2.57 Å", "O3": "2 Cr at 1.97 and 2.03 Å, 1 Pa at 2.20 Å and 1 Np at 2.72 Å", "O4": "2 Cr at 1.99 and 2.05 Å (95° apart), 1 Pa at 2.37 Å and 1 Np at 2.39 Å"}, "shortest_distances_of_other_pairs_Å": {"Cr–Cr": 2.97, "Cr–Pa": 3.32, "Cr–Np": 3.4, "Pa–Np": 3.61}, "lowest_mixture_of_other_formulas": [{"formula": "CrPaO4", "space_group": "Pbcn", "share_of_atoms": 0.5, "formation_energy_eV_per_atom": -3.303, "structure_is_by_analogy": true}, {"formula": "Np2O5", "space_group": "C2/c", "share_of_atoms": 0.292, "formation_energy_eV_per_atom": -3.421, "structure_is_from": "the Materials Project"}, {"formula": "Cr2O3", "space_group": "R-3c", "share_of_atoms": 0.208, "formation_energy_eV_per_atom": -2.375, "structure_is_from": "the Materials Project"}], "energy_above_that_mixture_meV_per_atom": 60}, "structure": {"cell": {"a": 6.567, "b": 10.92, "c": 4.992, "beta": 127.73}, "sites": [["Cr", "2a", 0, 0, 0], ["Cr", "2b", 0, 0.8526, 0.5], ["Pa", "2a", 0, 0.5456, 0], ["Np", "2b", 0, 0.2705, 0.5], ["O", "4c", 0.166, 0.1276, 0.9116], ["O", "4c", 0.1669, 0.7277, 0.4086], ["O", "4c", 0.2398, 0.966, 0.4899], ["O", "4c", 0.2477, 0.8889, 0.9926]], "relaxed_in": "r²SCAN+U (U = 1 eV on Cr)", "before_relaxation": {"source": "a calculated one from the Alexandria database", "space_group": "I-4", "cell": {"a": 5.195, "c": 10.857}, "sites": [["Cr", "2a", 0, 0, 0], ["Cr", "2c", 0, 0.5, 0.25], ["Pa", "2b", 0, 0, 0.5], ["Np", "2d", 0, 0.5, 0.75], ["O", "8g", 0.1807, 0.2582, 0.9144], ["O", "8g", 0.1886, 0.7834, 0.3367]]}}, "notes_on_the_results": {"notes": ["The crystal's relaxation moved far from the starting structure.", "The crystal's relaxation began in space group I-4 with 12 atoms in the primitive cell, and didn't keep that symmetry.", "Through its 6 O, each Cr shares edges with 2 Cr, 2 Pa and 2 Np, and corners with 2 Pa and 2 Np. Through its 8 O, Pa shares edges with 4 Cr and 4 Np, and corners with 4 Cr. Through its 8 O, Np shares edges with 4 Cr and 4 Pa, and corners with 4 Cr.", "The formation energy is relative to Cr's fitted energy, tetragonal Pa, α-Np and O₂'s fitted energy.", "The magnetic order is undecided, since the lowest states are too close to rank with confidence.", "The gap depends on the order: in r²SCAN+U and on the same k-points, another state, with opposed spins and no net moment, has a gap that is 0.09 eV wider.", "Against the structure on which the magnetic orders were first compared, the lowest one's relaxation strains the crystal by up to 6.0% and shifts atoms by up to 0.51 Å.", "Occupations of the d shells' natural orbitals, out of 1 for each spin, with U = 1 eV on Cr: Cr1, majority 0.98 × 2, 0.97, 0.30 × 2 and minority 0.24, 0.23, 0.09 × 3; Cr2, majority 0.97 × 3, 0.32, 0.30 and minority 0.24 × 2, 0.09 × 3.", "The band gap is indirect, from the zone-boundary point k = (1, 0, −0.5) to the zone-boundary point k = (0, 0, 0.5). Both edges of the gap belong to the majority spin. The least direct gap within one spin lies at the zone-boundary point k = (1, 0, −0.5). r²SCAN puts the filled 5f levels of neptunium too high and the empty ones too low, so the real gap may be much wider than r²SCAN's, as it was by 1.5 to 2 eV in our tests of three dioxides. Here k is in the reciprocal axes of the conventional cell."]}, "run_times": {"relaxation_and_ground_state": ["The learned potential PET-OMat, first guess at the structure, which DFT may not use (12 atoms): 8 s on 4 vCPUs (Intel Xeon).", "r²SCAN+U single point, 11 runs (12 atoms): from 58 s (128 k-points, light settings) to 4.2 min (75 k-points, spin-polarised) on 4 vCPUs (Intel Xeon), summing to 22 min.", "r²SCAN+U single point, 62 runs: from 27 s (24 atoms, 64 k-points, spin-polarised, light settings) to 13 min (24 atoms, 126 k-points, spin-polarised, light settings) on 16 vCPUs, summing to 2.3 h.", "r²SCAN+U search for the lowest filling of the orbitals, 2 runs (12 atoms, 16 k-points, spin-polarised, light settings): 51 s to 3.1 min each on 4 vCPUs (Intel Xeon).", "r²SCAN+U relaxation, 17 runs (spin-polarised): from 80 s (12 atoms, 128 k-points, 4 steps) to 73 min (24 atoms, 72 k-points, 13 steps) on 16 vCPUs (Intel Xeon), summing to 5.4 h.", "r²SCAN+U relaxation, with its SCF unconverged, 4 runs (spin-polarised): from 11 min (24 atoms, 72 k-points, 6 steps) to 23 min (24 atoms, 72 k-points, 4 steps) on 16 vCPUs (Intel Xeon), summing to 67 min.", "r²SCAN+U single point with band energies, 2 runs (12 atoms, 288 k-points, spin-polarised): 2.2 min (bands at 14 k-points) and 3.0 min (bands at 246 k-points) on 16 vCPUs (Intel Xeon).", "r²SCAN+U single point with band energies (12 atoms, 45 k-points, bands at 20 k-points, spin-polarised): 1.7 min on 4 vCPUs (Intel Xeon).", "r²SCAN+U+SOC single point with band energies, 2 runs (12 atoms, 45 k-points): 3.7 min (bands at 20 k-points) and 8.7 min (with a search for the band edges over many further k-points) on 16 vCPUs (Intel Xeon).", "Together these used 148 vCPU-hours."]}}